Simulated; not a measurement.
{"title": "H* + H* → H₂(g), at the two atoms of the upper terrace's last dimer (Ge–H and Ge–H) on H-covered Si(001)-2×1 with rebonded SB steps", "sort": "recombinative desorption", "process": "epitaxy on Si from the vapour, or its doping, pretreatment or contamination", "equation": "H* + H* → H₂(g)", "surface": "H-covered Si(001)-2×1 with rebonded SB steps: a strip of the top layer, three dimers long, that repeats every eight surface spacings. The steps cross its dimer rows, and the lower terrace's first atoms are bonded to their edges. Each dangling bond bears H. The site is the two atoms of the upper terrace's last dimer (Ge and Ge), which each bear H. In the equation, * marks a group on the surface.", "series": [{"series": "recombinative desorption, as the site changes (reaction: H* + H* → H₂(g); crystal: Si; face: (001)-2×1 with rebonded SB steps; cover of the other sites: H; site's atoms: Ge and Ge)", "what_changes": "the site", "here": "at the two atoms of the upper terrace's last dimer (Ge–H and Ge–H)"}, {"series": "recombinative desorption, as the site's atoms change (reaction: H* + H* → H₂(g); crystal: Si; face: (001)-2×1 with rebonded SB steps; cover of the other sites: H; site: the two atoms of the upper terrace's last dimer)", "what_changes": "the site's atoms", "here": "at the two atoms of the upper terrace's last dimer (Ge–H and Ge–H)"}, {"series": "recombinative desorption, as the cover of the other sites changes (reaction: H* + H* → H₂(g); crystal: Si; face: (001)-2×1 with rebonded SB steps; at the two atoms of the upper terrace's last dimer (Ge–H and Ge–H))", "what_changes": "the cover of the other sites", "here": "H"}, {"series": "recombinative desorption, as the reaction changes (crystal: Si; face: (001)-2×1 with rebonded SB steps; cover of the other sites: H; site: the two atoms of the upper terrace's last dimer; site's atoms: Ge and Ge)", "what_changes": "the reaction", "here": "H* + H* → H₂(g), at the two atoms of the upper terrace's last dimer (Ge–H and Ge–H)"}], "method": {"slab": "The slab has 7 atomic layers, and was built at the bulk's r²SCAN+rVV10 lattice constants. Its lowest two layers are held, as is the underside's ending of H. The top's reconstruction and cover were chosen, and weren't tested against others. For this record DFT relaxed all but the 128 held atoms of the slab's 296 (Ge₂Si₂₀₂H₉₂), in a periodic cell of 15.37 by 30.75 Å at 90° (4.73 nm²) that is 25 Å high.", "dft": "Plane-wave PAW DFT in our DFT code, with a cutoff of 510 eV (around which the plane waves fade out), the single k-point (0.25, 0.25), Gaussian smearing of 0.02 eV and a dipole correction. Each gas is one molecule in a box, at the same cutoff. Structures were converged on r²SCAN+rVV10's own forces, to 0.03 eV/Å unless a doubt says otherwise, by our optimiser, in which a learned potential only chooses the next point. Each energy is then a single point with a search for lower electronic states, magnetic ones included. The values in HSE06-D3(BJ), rev-vdW-DF2 and RPBE are such single points on r²SCAN+rVV10's structures, and not those methods' own minima or saddles. RPBE has no dispersion term, so can put a state that dispersion binds, as it does a large adsorbed molecule, far too high.", "search": "Paths were searched with the potential PET-MAD (PET-MAD-S 1.6, learned from r²SCAN without spin), with D3(BJ) added. From 3 choices of reacting atoms it relaxed 190 poses with the bonds half made, tried to climb from 3 of them to saddles, and drove the bonds from 20 other starts, and found 23 paths, repeats included. 3 of the lowest paths were then tried in DFT. The record gives one that runs downhill from the gas if there is one, and otherwise the lowest, preferring those without side reactions. Each saddle has a negative curvature in DFT, and was followed down on both sides. A lower path, or another reaction altogether, may exist.", "clusters": "A value “on a cluster” is the slab's in HSE06-D3(BJ), plus the named method's less HSE06-D3(BJ)'s on H14Ge2Si7, which is cut from each structure around the reacting atoms, with H on its 12 cut bonds. A gas is its own cluster. Those runs are our DFT code's, all-electron and scalar-relativistic, with the functionals in x2c-TZVPPall with added diffuse functions, and with no counterpoise correction. CCSD(T) is on restricted Hartree–Fock orbitals, with a frozen core and frozen natural orbitals, in x2c-TZVPPall, and MP2 adds the step to x2c-QZVPPall with diffuse functions, without extrapolating. Whatever the cluster leaves out, such as most of a molecule's binding by dispersion, stays the hybrid's. As a test of the cut, the change from r²SCAN+rVV10 to HSE06-D3(BJ) in the barrier differs by 0.01 eV between cluster and slab, or 1% of that value.", "zero_point_terms": "They are harmonic, from the vibrations of 8 atoms at and around the reacting bonds, with all the others held. Each is for r²SCAN+rVV10's own states, and needn't suit a method whose value is between others."}, "known_errors": ["This sort of step missed our check against measurements. Against 6 measured barriers to the desorption of H₂ from Si, Ge and diamond, and of HCl and HBr from Ge, with zero-point terms added and the lowest of our mechanisms for each, r²SCAN+rVV10 was off by 0.33 eV on average (15% of their mean size), and too high in 4. On the same structures the error was 0.34 eV (15%) in HSE06-D3(BJ), 0.43 eV (19%) in rev-vdW-DF2, 0.49 eV (21%) in RPBE. Of 8 differences over 0.3 eV between those cases, r²SCAN+rVV10 had the right sign in 8, and was off by 0.63 eV (39%) on average. Most of the references rest on desorption peaks with an assumed prefactor, and are uncertain by about 15%. The largest misses, on diamond, are each for one mechanism. ", "In 94 random steps of this kind, a second search with two to four times the tries found a path more than 0.1 eV lower, or one with no barrier, in 6, where barriers averaged 1.0 eV. Six slower ones hadn't ended, and neither search can find a mechanism that wasn't among its routes.", "On our structures, mostly of non-metals, VASP's single points repeated 133 of r²SCAN+rVV10's barriers to 0.008 eV on average (1% of their mean size), and 159 reaction energies to 0.012 eV (1%). A finer k-mesh moved such values by under 0.01 eV on average (under 1%), and by 0.17 eV at most.", "Energies are electronic ones, extrapolated to no smearing, with no zero-point, thermal or entropy terms and no spin–orbit coupling. They hold for this slab and coverage, and the slab's size wasn't varied for this case."], "reacting_bonds": {"site_and_mechanism": "the two groups join and leave", "bonds_to_form": ["H295–H296"], "bonds_to_break": ["Ge3–H295", "Ge4–H296"], "pairs_that_the_search_drew_together": ["Ge3–H296"]}, "outcome": "One saddle was found on the path.", "values": [{"quantity": "barrier", "definition": "The energy of the saddle less that of the surface before the step.", "eV": {"r²SCAN+rVV10": 2.08, "CCSD(T) on a cluster": 2.34, "HSE06-D3(BJ)": 2.12, "rev-vdW-DF2": 1.79, "RPBE": 1.83, "ωB97M-V on a cluster": 2.44}, "agreement": "The slab's 3 methods with dispersion span 0.33 eV, or 16% of r²SCAN+rVV10's value.", "zero_point_term_to_add_eV": {"r²SCAN+rVV10": -0.12}}, {"quantity": "reverse barrier", "definition": "The energy of the saddle less that of the path's end.", "eV": {"r²SCAN+rVV10": 0.65, "CCSD(T) on a cluster": 0.92, "HSE06-D3(BJ)": 0.72, "rev-vdW-DF2": 0.73, "RPBE": 0.82, "ωB97M-V on a cluster": 0.91}, "agreement": "The slab's 3 methods with dispersion span 0.08 eV, or 12% of r²SCAN+rVV10's value.", "zero_point_term_to_add_eV": {"r²SCAN+rVV10": -0.02}}, {"quantity": "reaction energy", "definition": "The energy of the products apart less that of the surface before the step. It's negative where the step releases energy. The surface after is the lowest of 3 relaxed forms.", "eV": {"r²SCAN+rVV10": 1.48, "CCSD(T) on a cluster": 1.46, "HSE06-D3(BJ)": 1.48, "rev-vdW-DF2": 1.11, "RPBE": 1.0, "ωB97M-V on a cluster": 1.61}, "agreement": "The slab's 3 methods with dispersion agree on the sign, and span 0.37 eV, or 25% of r²SCAN+rVV10's value. RPBE, without dispersion, has the same sign as r²SCAN+rVV10.", "zero_point_term_to_add_eV": {"r²SCAN+rVV10": -0.14}}, {"quantity": "reaction energy before anything leaves", "definition": "The energy of the path's end less that of the surface before the step.", "eV": {"r²SCAN+rVV10": 1.43, "CCSD(T) on a cluster": 1.42, "HSE06-D3(BJ)": 1.4, "rev-vdW-DF2": 1.05, "RPBE": 1.01, "ωB97M-V on a cluster": 1.53}, "agreement": "The slab's 3 methods with dispersion agree on the sign, and span 0.38 eV, or 27% of r²SCAN+rVV10's value. RPBE, without dispersion, has the same sign as r²SCAN+rVV10.", "zero_point_term_to_add_eV": {"r²SCAN+rVV10": -0.1}}, {"quantity": "desorption energy of what leaves", "definition": "The energy of the products apart less that of the path's end. It includes the surface's relaxation afterwards, and no barrier to it was searched for.", "eV": {"r²SCAN+rVV10": 0.05, "CCSD(T) on a cluster": 0.04, "HSE06-D3(BJ)": 0.08, "rev-vdW-DF2": 0.06, "RPBE": -0.01, "ωB97M-V on a cluster": 0.08}, "agreement": "The slab's 3 methods with dispersion agree on the sign, and span 0.03 eV.", "zero_point_term_to_add_eV": {"r²SCAN+rVV10": -0.04}}], "rate_constants": {"about": "log₁₀ of rates in s⁻¹ over one saddle at one site, by harmonic transition-state theory. Each takes its method's energies, and r²SCAN+rVV10's quantum vibrations of the atoms that the zero-point terms cover, with those under 50 cm⁻¹ raised to that. The spread is that of the methods with dispersion. It isn't the whole error, since tunnelling, other paths, anharmonic motion and the other atoms' entropy are left out. None is given where a barrier is too low for the theory, or from a molecule that the method binds by under 3kT. They haven't been checked against measurements, and aren't rates of growth or etching.", "tables": [{"of": "From the surface before the step over the saddle.", "rates": [{"celsius": 400, "log10_per_second": {"r²SCAN+rVV10": -1.2, "CCSD(T) on a cluster": -3.2, "HSE06-D3(BJ)": -1.5, "rev-vdW-DF2": 1.0, "RPBE": 0.6, "ωB97M-V on a cluster": -3.9}, "spread_in_decades": 4.9}, {"celsius": 600, "log10_per_second": {"r²SCAN+rVV10": 2.2, "CCSD(T) on a cluster": 0.8, "HSE06-D3(BJ)": 2.0, "rev-vdW-DF2": 3.9, "RPBE": 3.7, "ωB97M-V on a cluster": 0.2}, "spread_in_decades": 3.7}, {"celsius": 800, "log10_per_second": {"r²SCAN+rVV10": 4.4, "CCSD(T) on a cluster": 3.2, "HSE06-D3(BJ)": 4.2, "rev-vdW-DF2": 5.8, "RPBE": 5.6, "ωB97M-V on a cluster": 2.7}, "spread_in_decades": 3.1}, {"celsius": 1000, "log10_per_second": {"r²SCAN+rVV10": 5.9, "CCSD(T) on a cluster": 4.9, "HSE06-D3(BJ)": 5.8, "rev-vdW-DF2": 7.1, "RPBE": 6.9, "ωB97M-V on a cluster": 4.5}, "spread_in_decades": 2.6}]}]}, "notes": ["HSE06-D3(BJ)'s values, and those on a cluster that build on them, are less sure, since the program warned of the saddle (dispersion reference change)."], "states": {"about": "All of these are r²SCAN+rVV10's, unless a key names another method. An atom's number is its place in the cell, and a bonded neighbour is any atom within about 1.3 times the sum of the covalent radii, which at a saddle can be a mere contact. Energies count from the surface before the step, with any arriving gas far away. An imaginary wavenumber is from DFT's curvature along a direction that the optimiser's model gave, so its size is a lower limit. Stiff vibrations are the harmonic ones above 1300 cm⁻¹, of the atoms around the reacting bonds alone. Bader's charges are left out where their basins were doubtful, and on a slab with covalent bonds between like atoms, where their signs can mislead. Löwdin's are on another scale, and are too positive by the electrons that their orbitals miss, as their mean shows. A slab's gap and edges are those of the whole thin slab at its k-points, surface states and underside included, so they aren't the material's own. Those points omit Γ, so they can overstate even the slab's gap, and serve only to compare states. Where a molecule has no bound empty level, its LUMO is a state of its box. The dipole is the whole cell's, and is positive where its positive end is on top.", "in_order": [{"state": "the surface before the step", "is": "a minimum", "energy_eV": 0.0, "lengths_Å": {"H295–H296": 3.52, "Ge3–H295": 1.54, "Ge4–H296": 1.54, "Ge3–H296": 3.35}, "stiff_vibrations_per_cm": [2043, 2050], "bonded_neighbours_Å": {"Ge3": "H295 1.54, Si27 2.48, Si31 2.49, Ge4 2.51", "Ge4": "H296 1.54, Si28 2.48, Si32 2.49, Ge3 2.51", "H295": "Ge3 1.54", "H296": "Ge4 1.54"}, "loewdin_charges_e": {"Ge3": 0.06, "Ge4": 0.06, "H295": -0.02, "H296": -0.02, "mean of all atoms": 0.04}, "gap_eV": {"r²SCAN+rVV10": 1.43, "HSE06-D3(BJ)": 1.87}, "band_edges_from_the_vacuum_eV": {"r²SCAN+rVV10": {"highest_filled": -5.29, "lowest_empty": -3.85}, "HSE06-D3(BJ)": {"highest_filled": -5.52, "lowest_empty": -3.65}}, "dipole_e_Å": 0.48}, {"state": "the path's start", "is": "a minimum", "energy_eV": 0.0, "lengths_Å": {"H295–H296": 3.52, "Ge3–H295": 1.54, "Ge4–H296": 1.54, "Ge3–H296": 3.34}}, {"state": "the saddle", "is": "a saddle", "energy_eV": 2.08, "lengths_Å": {"H295–H296": 0.93, "Ge3–H295": 1.83, "Ge4–H296": 2.01, "Ge3–H296": 2.11}, "angles_deg": {"Ge3–H295–H296": 93, "Ge4–H296–H295": 137}, "imaginary_wavenumber_per_cm": 757, "stiff_vibrations_per_cm": [1837], "bonded_neighbours_Å": {"Ge3": "H295 1.83, Si27 2.50, Si31 2.52, Ge4 2.56", "Ge4": "Si32 2.54, Si28 2.54, Ge3 2.56", "H295": "H296 0.93, Ge3 1.83", "H296": "H295 0.93"}, "loewdin_charges_e": {"Ge3": 0.12, "Ge4": -0.15, "H295": 0.02, "H296": 0.1, "mean of all atoms": 0.04}, "gap_eV": {"r²SCAN+rVV10": 1.24, "HSE06-D3(BJ)": 1.59}, "dipole_e_Å": 0.47}, {"state": "the path's end", "is": "a minimum", "energy_eV": 1.43, "lengths_Å": {"H295–H296": 0.74, "Ge3–H295": 3.2, "Ge4–H296": 4.21, "Ge3–H296": 3.13}, "stiff_vibrations_per_cm": [4388], "bonded_neighbours_Å": {"Ge3": "Si27 2.45, Si31 2.50, Ge4 2.48", "Ge4": "Ge3 2.48, Si28 2.57, Si32 2.57", "H295": "H296 0.74", "H296": "H295 0.74"}, "loewdin_charges_e": {"Ge3": 0.17, "Ge4": -0.14, "H295": 0.04, "H296": 0.04, "mean of all atoms": 0.04}, "gap_eV": {"r²SCAN+rVV10": 0.98, "HSE06-D3(BJ)": 1.35}, "dipole_e_Å": 0.43}, {"state": "the surface after the step", "is": "a minimum", "bonded_neighbours_Å": {"Ge3": "Ge4 2.47, Si27 2.56, Si31 2.57", "Ge4": "Si28 2.45, Si32 2.50, Ge3 2.47"}, "loewdin_charges_e": {"Ge3": -0.14, "Ge4": 0.16, "mean of all atoms": 0.04}, "gap_eV": {"r²SCAN+rVV10": 0.93, "HSE06-D3(BJ)": 1.29}, "band_edges_from_the_vacuum_eV": {"r²SCAN+rVV10": {"highest_filled": -5.04, "lowest_empty": -4.11}, "HSE06-D3(BJ)": {"highest_filled": -5.2, "lowest_empty": -3.92}}, "dipole_e_Å": 0.41}, {"state": "the leaving gas", "is": "a molecule of H₂", "lengths_Å": {"H295–H296": 0.74}, "stiff_vibrations_per_cm": [4426], "bonded_neighbours_Å": {"H295": "H296 0.74", "H296": "H295 0.74"}, "loewdin_charges_e": {"H295": 0.04, "H296": 0.04, "mean of all atoms": 0.04}, "homo_lumo_gap_eV": {"r²SCAN+rVV10": 10.91, "HSE06-D3(BJ)": 11.48}}]}, "structures": {"about": "Positions in Å of the reacting groups and the atoms that hold them, with the vacuum along +z. The slab is periodic in its plane, so two bonded atoms may be printed a cell apart. The minima and saddles are r²SCAN+rVV10's.", "the path's start": "Ge3 8.36 15.07 14.95; Ge4 10.86 15.07 14.95; Si27 7.74 13.11 13.56; Si28 11.48 13.11 13.56; Si31 7.79 17.21 13.81; Si32 11.43 17.21 13.81; H295 7.85 15.07 16.40; H296 11.37 15.07 16.40", "the saddle": "Ge3 8.47 15.07 14.74; Ge4 10.99 15.07 15.13; Si27 7.70 13.01 13.54; Si28 11.51 13.10 13.60; Si31 7.77 17.29 13.78; Si32 11.45 17.19 13.83; H295 8.63 15.15 16.56; H296 9.56 15.15 16.54", "the path's end": "Ge3 8.68 15.05 14.56; Ge4 11.05 15.05 15.28; Si27 7.71 13.03 13.56; Si28 11.49 13.14 13.63; Si31 7.79 17.25 13.78; Si32 11.43 17.15 13.84; H295 6.77 15.46 17.09; H296 7.44 15.44 17.41"}, "run_times": ["relaxations with the learned potential PET-MAD and D3(BJ) (296 atoms): 42 s on 8 vCPUs (Intel Xeon).", "search for the step's paths with the learned potential PET-MAD and D3(BJ) (296 atoms): 1,642 s on 16 vCPUs (Intel Xeon).", "r²SCAN+rVV10 relaxation in our DFT code, with the learned potential PET-MAD choosing the steps, 4 runs (294 to 296 atoms): 130 to 631 s each on 16 vCPUs (AMD EPYC, Intel Xeon).", "a run of our DFT code that needed more memory, 11 runs (294 to 296 atoms): 175 to 789 s each on 16 vCPUs (AMD EPYC, Intel Xeon).", "r²SCAN+rVV10 single point in our DFT code, with a search for lower electronic states, 7 runs (294 to 296 atoms): 206 to 1,537 s each on 32 vCPUs (AMD EPYC, Intel Xeon).", "r²SCAN+rVV10 search for saddles and their ends in our DFT code, with the learned potential PET-MAD choosing the steps (296 atoms): 9,235 s on 16 vCPUs (Intel Xeon).", "r²SCAN+rVV10 single point in our DFT code, with a search for lower electronic states (296 atoms): 746 s on 16 vCPUs (Intel Xeon).", "r²SCAN+rVV10 relaxation of a molecule in our DFT code, with the learned potential PET-MAD choosing the steps (2 atoms): 25 s on 8 vCPUs (Intel Xeon).", "r²SCAN+rVV10 single point of a molecule in our DFT code, with a search for lower electronic states (2 atoms): 74 s on 8 vCPUs (Intel Xeon).", "rev-vdW-DF2 single point of a molecule in our DFT code, with a search for lower electronic states (2 atoms): 12 s on 8 vCPUs (AMD EPYC).", "RPBE single point of a molecule in our DFT code, with a search for lower electronic states (2 atoms): 7 s on 8 vCPUs (AMD EPYC).", "HSE06-D3(BJ) single point of a molecule in our DFT code, with a search for lower electronic states (2 atoms): 8 s on 8 vCPUs (AMD EPYC).", "rev-vdW-DF2 single point in our DFT code, with a search for lower electronic states (296 atoms): 401 s on 32 vCPUs (Intel Xeon).", "RPBE single point in our DFT code, with a search for lower electronic states (296 atoms): 474 s on 16 vCPUs (Intel Xeon).", "HSE06-D3(BJ) single point in our DFT code, with a search for lower electronic states (296 atoms): 2,335 s on 32 vCPUs (AMD EPYC 9755).", "rev-vdW-DF2 single points on 3 structures in our DFT code, with a search for lower electronic states (296 atoms): 1,051 s on 32 vCPUs (Intel Xeon).", "RPBE single points on 3 structures in our DFT code, with a search for lower electronic states (296 atoms): 1,043 s on 16 vCPUs (Intel Xeon).", "HSE06-D3(BJ) single points on 3 structures in our DFT code, with a search for lower electronic states (296 atoms): 5,135 s on 32 vCPUs (Intel Xeon).", "r²SCAN+rVV10 force constants by finite differences in our DFT code, 4 runs (294 to 296 atoms): 2,285 to 5,033 s each on 16 vCPUs (Intel Xeon).", "r²SCAN+rVV10 force constants by finite differences in our DFT code (2 atoms): 19 s on 8 vCPUs (AMD EPYC).", "single points of a molecule or a capped cluster in HSE06-D3(BJ), ωB97M-V, r²SCAN+rVV10, in a triple-zeta basis, in our DFT code, 5 runs (2 to 23 atoms): 12 to 112 s each on 8 vCPUs (Intel Xeon).", "CCSD(T) of a molecule or a capped cluster in a triple-zeta basis, with MP2 in a quadruple-zeta one, in our DFT code, 4 runs (21 to 23 atoms): 207 to 366 s each on 32 vCPUs (AMD EPYC, Intel Xeon).", "CCSD(T) of a molecule or a capped cluster in a triple-zeta basis, with MP2 in a quadruple-zeta one, in our DFT code (2 atoms): 10 s on 8 vCPUs (Intel Xeon)."]}